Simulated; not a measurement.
{"formula": "YAuSe2", "space_group": "Pmn2_1", "property": "effective masses", "method": {"name": "r²SCAN+rVV10 without spin–orbit coupling or phonons, as the bare bands' conductivity masses, averaged over each edge's carriers at 300 K", "program": "The DFT code and BoltzTraP2 26.3.1", "known_error": "In our tests against HSE06 with spin–orbit coupling, r²SCAN's mean masses were 8% off for the electrons of 12 semiconductors and 13% off for the holes of nine, which were mostly too light."}, "notes": ["A carrier's mass is the harmonic mean over directions.", "The distance to the next band is the least at one k-point, among the states within 0.1 eV of the edge.", "Spin–orbit coupling on its heavy atoms can change the masses markedly.", "Coordinates of k are in the reciprocal axes of the conventional cell.", "The remaining notes are on the crystal's structure and ground state.", "The gap in r²SCAN+rVV10 is typically 20 to 30% too narrow, by our tests.", "With spin–orbit coupling a gap in r²SCAN+rVV10 is usually too narrow, so it needn't be nearer the real one than the gap without."], "values": {"electron_mass_mₑ": 0.37, "electron_masses_by_direction_mₑ": {"along b": 0.25, "along a": 0.45, "along c": 0.53}, "electron_density_of_states_mass_mₑ": 0.64, "effective_density_of_conduction_states_at_300_K_per_cm3": 1.3e+19, "conduction_bottom_at": "zone-boundary point k = (0.5, 0.5, 0)", "distance_to_the_next_conduction_band_eV": 0.0, "hole_mass_mₑ": 0.65, "hole_masses_by_direction_mₑ": {"along b": 0.61, "along a": 0.61, "along c": 0.77}, "hole_density_of_states_mass_mₑ": 1.6, "effective_density_of_valence_states_at_300_K_per_cm3": 5.1e+19, "valence_top_at": "near k = (0.16, 0, 0.29)", "distance_to_the_next_valence_band_eV": 0.33}, "structure": {"cell": {"a": 4.243, "b": 7.33, "c": 6.412}, "sites": [["Y", "2a", 0, 0.2481, 0], ["Au", "2a", 0, 0.7626, 0.058], ["Se", "2a", 0, 0.5361, 0.3348], ["Se", "2a", 0, 0.9348, 0.7292]], "relaxed_in": "r²SCAN+rVV10", "starting_structure": "a calculated one from the Alexandria database"}, "ground_state": {"method": "r²SCAN+rVV10", "program": "dft", "energy_above_hull_meV_per_atom": 68, "magnetic_order": "none"}, "notes_on_the_results": {"notes": ["Two bands meet at the conduction bottom."]}, "run_times": {"this_property": ["r²SCAN+rVV10 single point with band energies, 2 runs (8 atoms, 48 k-points): 17 s (bands at 2 k-points) and 33 s (bands at 60 k-points) on 4 vCPUs (AMD EPYC).", "r²SCAN+rVV10 single point with band energies, 5 runs (8 atoms, 48 k-points): from 13 s (bands at 320 k-points) to 18 s (bands at 247 k-points) on 16 vCPUs (AMD EPYC), summing to 78 s.", "BoltzTraP2, band interpolation and Boltzmann transport (8 atoms, 4 bands, 796 irreducible k-points): 33 s on 4 vCPUs (AMD EPYC).", "Together these used 26 vCPU-minutes."]}}